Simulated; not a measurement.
{"material": "amorphous Al₆₁Mg₁₇B₁₄Si₈ oxynitride with 12% N", "nominal_atomic_percent": {"Al": 25.71, "B": 5.9, "Mg": 7.17, "N": 6.94, "O": 50.91, "Si": 3.37}, "how_its_cells_were_made": "The learned potential PET-MAD-S 1.6 cooled 6 melts of about 101 atoms (starting temperature 3100 to 3900 K) at 85 to 110 K/ps, with its pressure corrected to DFT's, to 45% of their starting temperature, and then to 300 K in a few ps. VASP, in r²SCAN+rVV10 without spin, then relaxed each glass's atoms and volume at 0 K. Springs kept the hot anions from pairing. So fast a quench leaves more disorder than a real glass has, and the composition may really crystallise or unmix.", "cell": "Number 6 of 6. One cell's values scatter about the glass's.", "atoms_in_the_cell": {"Al": 27, "B": 6, "Mg": 7, "N": 7, "O": 52, "Si": 3}, "structure": {"method": "A learned potential's quench, last relaxed in r²SCAN+rVV10 by our DFT code.", "cubic_cell_side_angstrom": 10.371, "positions_angstrom": {"Al": [[10.13, 10.04, 0.08], [0.61, 8.5, 8.13], [6.46, 6.77, 5.7], [0.68, 2.83, 0.26], [2.15, 3.74, 7.67], [7.17, 10.0, 10.23], [6.79, 2.8, 10.26], [8.49, 7.41, 9.89], [4.52, 5.03, 6.93], [7.72, 4.99, 7.69], [0.12, 2.21, 8.19], [2.4, 2.0, 2.09], [7.68, 3.22, 3.09], [3.33, 4.68, 3.99], [5.93, 3.3, 5.25], [3.79, 3.16, 9.94], [0.33, 5.51, 9.38], [8.93, 0.06, 6.5], [7.6, 10.36, 2.35], [2.54, 9.52, 3.05], [4.65, 0.69, 0.89], [7.31, 1.78, 7.83], [6.65, 10.18, 5.47], [8.75, 4.96, 1.29], [4.09, 8.16, 5.88], [4.3, 7.1, 2.06], [3.8, 0.73, 5.24]], "B": [[6.63, 7.9, 3.35], [4.46, 5.85, 9.91], [1.32, 2.18, 5.45], [4.5, 2.15, 7.47], [0.77, 6.4, 3.8], [1.9, 6.53, 6.99]], "Mg": [[0.98, 8.74, 5.21], [9.58, 6.42, 6.46], [4.88, 3.93, 1.98], [0.44, 3.85, 3.07], [5.36, 7.83, 8.93], [8.85, 7.09, 3.1], [10.0, 0.99, 3.52]], "N": [[2.74, 7.92, 2.24], [5.12, 2.43, 0.53], [3.87, 3.25, 8.09], [9.08, 1.85, 7.12], [0.12, 2.63, 4.82], [0.83, 3.76, 8.9], [0.75, 6.69, 7.8]], "O": [[10.32, 4.38, 0.79], [4.72, 6.98, 0.28], [7.06, 8.4, 9.57], [8.93, 4.57, 3.05], [2.99, 3.41, 2.83], [8.22, 1.57, 2.7], [7.77, 2.93, 5.01], [2.42, 2.38, 0.32], [7.22, 1.21, 9.51], [5.42, 8.12, 2.86], [6.15, 10.29, 1.31], [4.88, 5.91, 8.58], [9.69, 8.69, 9.33], [6.32, 4.72, 6.45], [5.91, 8.59, 5.55], [3.36, 0.52, 2.18], [1.2, 6.7, 0.05], [0.94, 9.91, 3.7], [4.22, 8.75, 7.62], [9.16, 4.48, 6.6], [7.45, 3.79, 1.16], [0.41, 6.82, 2.51], [2.61, 5.31, 7.01], [0.86, 9.17, 1.06], [10.31, 7.0, 4.73], [8.45, 6.69, 1.15], [3.87, 4.8, 0.14], [7.25, 0.06, 7.15], [0.64, 2.1, 2.04], [8.35, 0.02, 4.86], [3.34, 9.45, 4.8], [5.76, 2.23, 6.96], [7.69, 8.75, 3.06], [10.23, 9.3, 6.71], [8.85, 5.81, 9.12], [7.3, 3.52, 8.68], [0.03, 1.3, 9.73], [4.24, 10.27, 9.71], [7.09, 6.75, 4.04], [2.32, 7.56, 6.16], [8.61, 10.03, 0.9], [7.71, 6.72, 6.96], [6.0, 3.46, 3.48], [5.46, 0.96, 4.82], [4.15, 3.93, 5.4], [4.34, 5.59, 2.91], [4.71, 6.52, 5.93], [1.6, 5.35, 4.04], [2.4, 1.66, 4.81], [1.9, 9.68, 8.47], [1.42, 2.29, 6.86], [3.82, 0.88, 7.2]], "Si": [[3.46, 9.99, 8.34], [1.36, 7.64, 1.35], [9.16, 3.03, 5.83]]}}, "density": {"method": "The volume that VASP's r²SCAN+rVV10 gave after the learned potential's quench.", "known_error": "It was 4% from the measured density (root mean square) in 45 oxide glasses and dense films.", "g_per_cm3": 2.94}, "thermal_conductivity": {"method": "Calculated by the harmonic theory of Allen and Feldman, in r²SCAN+rVV10 without spin, by our plane-wave PAW DFT code. That relaxed the cell's atoms again at its volume, to 0.003 eV/Å, and found its force constants by perturbation theory, at 500 eV and Γ. They were interpolated to 4×4×4 wavevectors, with the long-ranged forces of the Born charges. A mode's diffusivity sums its couplings to the others by the heat flux, and we gave that sum's delta function a Gaussian's standard deviation of 1.5 meV, which is four spacings of the lower half of the modes. The modes have Bose–Einstein statistics, and the structure is frozen at every temperature. Anharmonicity, the long free paths of sound waves, any electrons' heat and a film's interfaces are left out.", "known_error": "It usually reads low, and it failed its check on films. For about 55 bulk oxide glasses at room temperature, it gave a median 0.8 of the measured value, and 0.65 to 1.1 for eight in ten. About a quarter of those were measured as diffusivities, which we multiplied by our own heat capacities. For 19 oxide and nitride films the median was 0.8 too, but that range was 0.5 to 1.6, and it predicted the changes between one laboratory's films no better than assuming none. In–Zn and In–Ga–Zn oxides read 0.45 to 0.75, and no oxide of Hf or Zr could be checked. Other temperatures are nearly unchecked, and the cold values can be much lower still, as Si₃N₄'s was at 100 K.", "cautions": ["Some of these results are doubtful; see the notes after them."], "at_300_k_w_per_m_k": 1.37, "along_x_y_and_z_at_300_k_w_per_m_k": [1.38, 1.43, 1.29], "by_temperature_w_per_m_k": {"100 K": 0.574, "150 K": 0.875, "200 K": 1.1, "250 K": 1.25, "300 K": 1.37, "400 K": 1.51, "500 K": 1.6, "600 K": 1.65}, "notes_on_the_results": {"cautions": ["In this cell, some interpolated modes away from Γ are imaginary, and are left out.", "In this cell, halving or doubling the Gaussian changes the value at 100 K by 11%."]}}, "dielectric_response": {"method": "Perturbation theory in r²SCAN+rVV10 by our DFT code, on a shifted 2×2×2 mesh, with the ions' part from the harmonic modes at Γ. One soft mode can dominate that part in a cell.", "known_error": "These weren't themselves checked against measurements. In 356 oxide cells both constants were a median 2% above those of a method in VASP, whose static constant erred by about 25% against measured oxides. That one was 1.6 to 1.8 times too high for five of nine films with much La or Zr, and only 0.4 to 0.6 of the four highest measured constants, those of Nb₂O₅, SrTa₂O₆, LaLuO₃ and a bismuth borate.", "electronic_dielectric_constant": 2.87, "static_dielectric_constant": 8.43, "mean_born_charges_e": {"Al": 2.72, "B": 2.11, "Mg": 2.03, "N": -2.09, "O": -1.83, "Si": 3.1}}, "run_times": ["r²SCAN+rVV10 relaxation, perturbation theory with a field and Allen–Feldman sums in our DFT code (102 atoms): 507 s on 16 vCPUs (AMD EPYC)."]}